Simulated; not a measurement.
{"formula": "Mg3PtO2(BO3)2", "space_group": "C2/m", "property": "band gap under pressure", "method": {"name": "r²SCAN, from cells of slightly less and more volume with the shape and atoms relaxed, at 0 K", "program": "dft", "known_error": "In our tests of r²SCAN on nine mostly stiff crystals without moments, the gap's dE/d ln V was on average 1.0 eV from the measured one and its dE/dP 7 meV per GPa, though a soft crystal's error per GPa can be many times that."}, "notes": ["The slopes leave out spin–orbit coupling, which can change them.", "The remaining notes are on the crystal's structure and ground state.", "In our tests on compounds of Rh, Ir, Pd, Pt or Au with oxygen or a halogen, the gap in r²SCAN was typically 30 to 50% narrower than HSE06's, which may itself be too wide."], "values": {"gap_slope_with_pressure_meV_per_GPa": 31.4, "gap_slope_with_log_volume_eV": -4.78, "least_direct_gap_slope_with_log_volume_eV": -5.62, "hydrostatic_bulk_modulus_GPa": 152}, "structure": {"cell": {"a": 16.818, "b": 3.118, "c": 5.214, "beta": 90.37}, "sites": [["Mg", "2a", 0, 0, 0], ["Mg", "4i", 0.185, 0, 0.3338], ["Pt", "2d", 0, 0.5, 0.5], ["B", "4i", 0.3503, 0, 0.1572], ["O", "4i", 0.0589, 0, 0.342], ["O", "4i", 0.3088, 0, 0.38], ["O", "4i", 0.3223, 0, 0.9164], ["O", "4i", 0.4363, 0, 0.1704]], "relaxed_in": "r²SCAN", "starting_structure": "a calculated one from the Open Quantum Materials Database"}, "ground_state": {"method": "r²SCAN", "program": "dft", "energy_above_hull_meV_per_atom": 0, "band_gap_eV": 2.78, "band_gap_with_spin_orbit_eV": 2.8, "magnetic_order": "none"}, "notes_on_the_results": {"notes": ["With 2% less and more volume (steps of 0.02 in ln V), and the shape and atoms relaxed, the pressure changes by +3.18 and −2.91 GPa, which is a bulk modulus of 152 GPa. Each 1% of volume changes a by 0.35%, b by 0.40% and c by 0.25%, and the angles too.", "The r²SCAN gap changes by +97 meV when squeezed and by −95 meV when stretched, so dE/d ln V is −4.78 eV and dE/dP is 31.4 meV per GPa.", "The least direct gap changes by +114 meV when squeezed and by −111 meV when stretched, so its dE/d ln V is −5.62 eV and its dE/dP is 36.9 meV per GPa."]}, "run_times": {"this_property": ["r²SCAN relaxation in a fixed cell, 7 runs (14 atoms, 288 k-points): from 9 s (2 steps) to 19 s (5 steps) on 16 vCPUs (AMD EPYC), summing to 98 s.", "r²SCAN single point with band energies, 3 runs (14 atoms, bands at 65 k-points): from 10 s (60 k-points) to 16 s (80 k-points) on 4 vCPUs, summing to 36 s.", "Together these used 29 vCPU-minutes."]}}